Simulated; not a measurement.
{"formula": "TaNbFe4", "space_group": "F-43m", "property": "optical response and colour of a metal", "method": {"name": "r²SCAN", "program": "dft", "known_error": "In our tests on 21 metals, its reflectance near 633 nm missed the measured one by 4 percentage points in the median, but by 19 to 28 in copper, TiN and AuAl₂, and in an earlier test by 38 in VN."}, "notes": ["The spectrum is that of independent particles, without local fields or spin–orbit coupling. The free electrons' damping isn't calculated, but taken as 0.1 eV. The transitions between bands are smeared by 0.1 eV, and their lifetimes, which would smooth peaks and dips, are left out.", "A reflectance is a flat surface's at normal incidence, and the colour is that of its mirror reflection in daylight. They and ε are means over polarisations. The film is free-standing and has that mean ε, and the sunlight is AM1.5G. The sphere is far smaller than the wavelength, and a value for a range is a mean over photon energy.", "These are the figures of the magnetic order that is given, and can change much with that order. The plasma energy and colour can be far off if the moments are false.", "The lowest plasmon is taken as the first energy at which ε₁ rises through zero with an ε₂ under 2, or under 5 if that zero is sharp. The strongest peak of energy loss can lie far higher. Over 8 eV ε₁ often grazes zero, so the plasmon can be many eV wide, and another zero could have counted. Its energy hasn't been tested against measurement.", "The remaining notes are on the crystal's structure and ground state.", "r²SCAN puts the magnetic metals Cr, Fe and Co too low in energy beside many of their compounds, so one that has been made can seem unstable, most of all where that element is among its competing phases.", "r²SCAN can give a metal moments that are too large, or that the real one lacks, and can choose the wrong order."], "structure": {"cell": {"a": 6.874}, "sites": [["Ta", "4a", 0, 0, 0], ["Nb", "4c", 0.25, 0.25, 0.25], ["Fe", "16e", 0.6249, 0.6249, 0.6249]], "relaxed_in": "r²SCAN", "starting_structure": "a calculated one from the Alexandria database"}, "values": {"unscreened_plasma_energy_of_free_electrons_eV": 4.11, "lowest_plasmon_eV": 20.29, "interband_onset_eV": null, "reflectance_percent": {"450 nm": 57, "550 nm": 59, "633 nm": 61, "650 nm": 61}, "permittivity_at_633_nm": {"ε1": 0.78, "ε2": 33}, "interband_ε2": {"0.5 eV": 57, "0.75 eV": 52, "1 eV": 37, "1.25 eV": 37, "1.5 eV": 31, "2 eV": 32, "3 eV": 18, "5 eV": 12}, "colour_CIELAB": {"L*": 82, "a*": 0, "b*": 2, "C*": 2}, "sunlight_absorbed_by_an_opaque_piece_percent": 39, "daylight_through_a_10_nm_film_percent": 15, "absorption_of_a_small_sphere_in_water_um2_per_um3": {"400 to 700 nm": 11, "700 to 1350 nm": 4.0}, "mean_interband_ε2_from_800_to_2500_nm": 42}, "ground_state": {"method": "r²SCAN", "program": "dft", "energy_above_hull_meV_per_atom": 6, "magnetic_order": "ferromagnetic"}, "notes_on_the_results": {"notes": ["The mean ε₁ first rises through zero at 0.94 eV, but with an ε₂ of 40 that is too damped to count as a plasmon. The lowest zero that is sharp, or has little loss, is the plasmon at 20.29 eV.", "The mean ε₂ of the transitions between bands is already over 1 at 0.3 eV, the lowest energy that is looked at, so no onset is given. A clear window, in which it stays under 1 just above the plasmon, is looked for only where the plasmon lies under 5 eV.", "The absorption of a small sphere of it in water has no strong, clear peak between 0.5 and 5 eV, but rises to 45 μm² per μm³ by 5 eV. The sphere's plasmon needs ε₁ near −3.5 and a small ε₂."]}, "run_times": {"this_property": ["r²SCAN single point with independent-particle optics (6 atoms, 10×10×10 k-mesh, 107 bands, k·p interpolation between the k-points, spin-polarised): 82 s on 4 vCPUs (AMD EPYC)."]}}